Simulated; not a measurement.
{"formula": "Ca4Mg3In2", "space_group": "P-3m1", "property": "plasma frequency and Fermi velocity", "method": {"name": "r²SCAN", "program": "The DFT code and BoltzTraP2 26.3.1", "known_error": "In our tests on 28 metals, its plasma frequencies missed the measured ones by 13% in the median and were mostly too high, most of all in the magnets Fe and FeSn, at 1.7 and 2.6 times the measured."}, "notes": ["BoltzTraP2 interpolated the bands from 1791 irreducible k-points. The sums over the Fermi surface are at 300 K, without spin–orbit coupling. The plasma frequency is Drude's, unscreened. All electrons are taken to have one mean free path λ, which isn't calculated. Correlations that make electrons heavier are left out."], "values": {"plasma_frequency_eV": 3.32, "rms_fermi_velocity_1e5_m_per_s": 4.54, "resistivity_times_mean_free_path_1e-16_ohm_m2": 21.5, "lowest_plasma_frequency_eV": 3.07, "highest_plasma_frequency_eV": 3.79, "resistivity_times_mean_free_path_along_best_axis_1e-16_ohm_m2": 16.6, "resistivity_times_mean_free_path_along_worst_axis_1e-16_ohm_m2": 25.2}, "structure": {"cell": {"a": 5.41, "c": 10.366}, "sites": [["Ca", "2c", 0, 0, 0.3244], ["Ca", "2d", "1/3", "2/3", 0.124], ["Mg", "1a", 0, 0, 0], ["Mg", "2d", "1/3", "2/3", 0.5148], ["In", "2d", "1/3", "2/3", 0.8088]], "relaxed_in": "r²SCAN", "starting_structure": "a calculated one from the Alexandria database"}, "ground_state": {"method": "r²SCAN", "program": "dft", "energy_above_hull_meV_per_atom": 51, "magnetic_order": "none"}, "notes_on_the_results": {"notes": ["The plasma frequency is 3.07 eV in the ab plane and 3.79 along c, with a root mean square of 3.32. On their own k-mesh, these sums have 0.60 states per eV and atom at the Fermi level.", "The resistivity times λ is 25.2 × 10⁻¹⁶ Ω m² in the ab plane and 16.6 along c, with a harmonic mean of 21.5."]}, "run_times": {"this_property": ["r²SCAN single point with band energies (9 atoms, 243 k-points, bands at 44 k-points): 25 s on 4 vCPUs (Intel Xeon).", "r²SCAN single point with band energies, 8 runs (9 atoms, 243 k-points): from 6 s (bands at 101 k-points) to 37 s (bands at 1,791 k-points) on 16 vCPUs, summing to 1.9 min.", "BoltzTraP2, band interpolation and Boltzmann transport, 5 runs (9 atoms): from 3 s (6 bands, 44 irreducible k-points) to 22 s (7 bands, 1,791 irreducible k-points) on 4 vCPUs (AMD EPYC), summing to 40 s.", "Together these used 35 vCPU-minutes."]}}